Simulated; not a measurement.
{"series": "Knocking atoms off bare α-Al₂O₃(0001), then modified (O replaced by 2 F: 7 in the cell, or 5.1 per nm²), along the normal", "what_changes": "the kicked atoms", "about": "These values are gathered from the members' own records, and the series may have further members that aren't given here. A pair of members is compared in the methods that have both. The methods disagree on it if two put it in opposite orders, each by more than any stated margin, and it's otherwise too close to tell if one is within that margin. Signs are counted likewise. A percentage is null where the mean size is within the margin. Agreement between methods doesn't show that they're right.", "quantities": [{"quantity": "the least kick that takes it off, in eV", "methods_and_checks": ["Molecular dynamics in r²SCAN in VASP, on few k-points, with each threshold found to within 3%. Where surfaces are compared, each has one site, chosen for its few bonds to the host, and beside a foreign atom if any is. It needn't be the easiest site. A group's atoms all get the same velocity, and the threshold for a recoil of just one of them could be quite different. A sample was searched again in other functionals. Three thresholds in r²SCAN were checked against electron-beam damage. A threshold's largest part is the energy to free an atom, which was checked by 24 elements' cohesive energies, without zero-point or spin–orbit terms. In r²SCAN those are a mean of 0.36 eV (6%) off, and the differences between elements 0.51 eV (25%), of which 94% have the right sign. The three thresholds meet the marks that were set beforehand, and those differences miss theirs, of 20%. Neither check has a surface of this sort, so it's unchecked."], "members": [{"member": "AlF from atom 122, with 4 bonds to F and O", "note": "AlF₃ leaves. Its own record lists doubts.", "r²SCAN": 7.46}, {"member": "AlF from atom 123, with 5 bonds to Al, F and O", "note": "AlF₂ leaves. After a weaker kick it comes back while moving fast sideways, and might then bounce off.", "r²SCAN": 15.5}]}, {"quantity": "the frozen removal energy, in eV", "methods_and_checks": ["In VASP, on few k-points. The energy to take the kicked atoms far away with every atom frozen, theirs and the slab's, as single points on the r²SCAN structure. The slab and the free atoms are each neutral, and each the lowest that a few starting spins led to. The other methods start from r²SCAN's electronic states, and only rVV10 has long-range dispersion. Nothing relaxes, so it's more than a desorption energy. It can't be measured."], "members": [{"member": "AlF from atom 122, with 4 bonds to F and O", "note": "Its own record lists doubts.", "r²SCAN": 11.63, "r²SCAN+rVV10": 11.82, "PBEsol": 11.14, "RPBE": 9.95, "HSE06": 11.57}, {"member": "AlF from atom 123, with 5 bonds to Al, F and O", "r²SCAN": 12.82, "r²SCAN+rVV10": 13.06, "PBEsol": 12.38, "RPBE": 10.75, "HSE06": 12.48}], "agreement": {"margin": 0.1, "all methods": {"on_each_member's_sign": {"agree": 2, "disagree": 0}, "on_each_pair's_order": {"agree": 1, "disagree": 0}}, "r²SCAN+rVV10 against r²SCAN": {"on_each_member's_sign": {"agree": 2, "disagree": 0}, "on_each_pair's_order": {"agree": 1, "disagree": 0}, "mean_difference": 0.215, "mean_absolute_difference_as_percent_of_the_mean_size": 1.8, "mean_absolute_difference_in_changes_between_members_as_percent_of_their_mean_size": 4.2}, "PBEsol against r²SCAN": {"on_each_member's_sign": {"agree": 2, "disagree": 0}, "on_each_pair's_order": {"agree": 1, "disagree": 0}, "mean_difference": -0.465, "mean_absolute_difference_as_percent_of_the_mean_size": 3.8, "mean_absolute_difference_in_changes_between_members_as_percent_of_their_mean_size": 4.2}, "RPBE against r²SCAN": {"on_each_member's_sign": {"agree": 2, "disagree": 0}, "on_each_pair's_order": {"agree": 1, "disagree": 0}, "mean_difference": -1.88, "mean_absolute_difference_as_percent_of_the_mean_size": 15.3, "mean_absolute_difference_in_changes_between_members_as_percent_of_their_mean_size": 32.8}, "HSE06 against r²SCAN": {"on_each_member's_sign": {"agree": 2, "disagree": 0}, "on_each_pair's_order": {"agree": 1, "disagree": 0}, "mean_difference": -0.2, "mean_absolute_difference_as_percent_of_the_mean_size": 1.6, "mean_absolute_difference_in_changes_between_members_as_percent_of_their_mean_size": 23.5}}}]}